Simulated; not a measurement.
{"formula": "TaFeGa", "space_group": "Imma", "property": "relaxed structure and formation energy", "method": {"name": "r²SCAN", "program": "dft", "known_error": "On magnetic metals in our tests, it missed measured formation enthalpies by 0.08 eV per atom and volumes by 2% on average. Its competing phases and elements may have used any of our builds. Put on one zero, their energies agreed within 0.13 meV per atom in nine of ten, but about one magnetic run in fifty ended in another state."}, "notes": ["A learned potential took the relaxation's first steps, and DFT finished it. No distortion of lower symmetry was looked for, except any that an order of spins or orbitals brings, so the crystal may be unstable against one.", "The values with spin–orbit coupling rest on a further run, with no atom moved and the spins started along c. All the others leave it out.", "The hull is built from a list of measured and predicted phases of these elements, in the same method. Most of those were relaxed by a learned potential and then loosely by DFT, which in a few left the potential's cell as it was.", "In our tests the cohesive energies of 22 transition metals missed by 0.4 eV per atom on average, and a compound carries its elements' errors in proportion.", "The states at the Fermi level are averaged over about 0.1 eV.", "The formation energy is relative to bcc Ta, ferromagnetic bcc Fe and α-Ga.", "Our list of phases has no other structure of this formula, so none was compared.", "r²SCAN puts the magnetic metals Cr, Fe and Co too low in energy beside many of their compounds, so one that has been made can seem unstable, most of all where that element is among its competing phases. In our tests, the formation energies of CoSb, Co₂P, Zr₂Co, HfCo₂, FeGe, FeSi and Cr₃Si lay about 0.1 to 0.2 eV per atom above measured ones, but those of Pt's alloys with Cr or Fe (CrPt₃, FePt, FePt₃ and Fe₃Pt) lay about as far below.", "r²SCAN can give a metal moments that are too large, or that the real one lacks, and can choose the wrong order."], "caution": "Some of these results are doubtful; see the notes after them.", "structure": {"cell": {"a": 4.873, "b": 5.005, "c": 6.984}, "sites": [["Ta", "4e", 0, 0.25, 0.625], ["Fe", "4c", 0.25, 0.25, 0.25], ["Ga", "4a", 0, 0, 0]], "relaxed_in": "r²SCAN", "before_relaxation": {"source": "a calculated one from the Alexandria database", "space_group": "Imma", "cell": {"a": 4.904, "b": 5.019, "c": 6.962}, "sites": [["Ta", "4e", 0, 0.25, 0.6236], ["Fe", "4c", 0.25, 0.25, 0.25], ["Ga", "4a", 0, 0, 0]]}}, "values": {"formation_energy_eV_per_atom": -0.254, "energy_above_hull_meV_per_atom": 4, "cohesive_energy_eV_per_atom": 5.41, "band_gap_eV": 0.0, "states_at_fermi_level_per_eV_per_atom": 0.44, "unenhanced_sommerfeld_coefficient_mJ_per_K2_per_mol_of_atoms": 1.04, "density_g_per_cm3": 11.95, "volume_Å3_per_atom": 14.19, "magnetic_order": "ferromagnetic", "kind_of_order_is_decided_in_this_method": false, "net_moment_μB_per_formula_unit": 2.28, "formation_energy_with_spin_orbit_eV_per_atom": -0.257, "band_gap_with_spin_orbit_eV": 0.0, "states_at_fermi_level_with_spin_orbit_per_eV_per_atom": 0.46, "dimensions_of_bonding": 3, "is_polar": false, "nearest_neighbours_Å": {"Fe–Fe": 2.44, "Fe–Ga": 2.47, "Ta–Ga": 2.87}, "neighbours": {"Ta": "6 Ga (4 at 2.87 and 2 at 2.90 Å), 6 Fe (2 at 2.89 and 4 at 2.92 Å) and 4 Ta (2 at 3.00 and 2 at 3.05 Å)", "Fe": "2 Fe at 2.44 Å, 4 Ga at 2.47 Å and 6 Ta (2 at 2.89 and 4 at 2.92 Å) [icosahedron]", "Ga": "4 Fe at 2.47 Å, 2 Ga at 2.50 Å and 6 Ta (4 at 2.87 and 2 at 2.90 Å) [icosahedron]"}, "lowest_mixture_of_other_formulas": [{"formula": "Ta3Ga2", "space_group": "P4/mbm", "share_of_atoms": 0.556, "formation_energy_eV_per_atom": -0.364, "structure_is_from": "the Materials Project"}, {"formula": "Fe3Ga", "space_group": "Pm-3m", "share_of_atoms": 0.444, "formation_energy_eV_per_atom": -0.126, "structure_is_from": "the Materials Project"}], "energy_above_that_mixture_meV_per_atom": 4}, "notes_on_the_results": {"notes": ["The magnetic order is undecided, since the lowest states are too close to rank with confidence."]}, "run_times": {"relaxation_and_ground_state": ["The learned potential PET-OMat, first guess at the structure, which DFT may not use (6 atoms): 13 s on 4 vCPUs (AMD EPYC).", "r²SCAN single point, 13 runs: from 7 s (6 atoms, 5×5×5 k-mesh, spin-polarised) to 51 s (6 atoms, 10×10×10 k-mesh, spin-polarised) on 4 vCPUs (AMD EPYC), summing to 4.0 min.", "r²SCAN single point, 10 runs (spin-polarised): from 7 s (6 atoms, 1,152 k-points) to 34 s (24 atoms, 288 k-points) on 16 vCPUs (AMD EPYC), summing to 2.6 min.", "r²SCAN relaxation, 4 runs (spin-polarised): from 9 s (6 atoms, 8×8×8 k-mesh, 5 steps) to 32 s (12 atoms, 240 k-points, 6 steps) on 16 vCPUs (AMD EPYC), summing to 88 s.", "r²SCAN single point with band energies (6 atoms, 1,152 k-points, bands at 369 k-points, spin-polarised): 19 s on 16 vCPUs (AMD EPYC).", "r²SCAN single point with density of states (6 atoms, 6×6×6 k-mesh, 12×12×12 k-mesh for the density of states, spin-polarised): 10 s on 16 vCPUs (AMD EPYC).", "r²SCAN+SOC single point with density of states (6 atoms, 6×6×6 k-mesh, 12×12×12 k-mesh for the density of states): 22 s on 16 vCPUs (AMD EPYC).", "Together these used 96 vCPU-minutes."]}}